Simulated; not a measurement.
{"formula": "CdZnTe2", "space_group": "P-4m2", "property": "phonon-limited carrier mobility", "of": {"carriers": "electrons"}, "method": {"name": "Iterated Boltzmann equation with all phonons and electron–phonon matrix elements in PBEsol at the structure given, dipoles and quadrupoles included, on bands that our own script fitted to HSE06's, with spin–orbit coupling in the bands but not in the permittivities", "program": "ABINIT 10.8.3, and our DFT code for HSE06's bands", "known_error": "It leaves out defects, dopants and two-phonon scattering, and in our tests on ten mobilities it gave 0.7 to 3.2 times the measured value, and typically 1.7 times."}, "notes": ["The mobility is the ordered model's. Order can split the bands' edges, and scattering by disorder is left out, so the disordered alloy's may be several times lower.", "The conductivity mass is the harmonic mean over three axes.", "Values without an axis are means over directions.", "The acoustic phonons' share is that of the resistivity's mean over directions, on the coarser mesh of wavevectors.", "The remaining notes are on the crystal's structure and ground state.", "The gap in r²SCAN+rVV10 is typically 20 to 30% too narrow, by our tests.", "With spin–orbit coupling a gap in r²SCAN+rVV10 is usually too narrow, so it needn't be nearer the real one than the gap without."], "caution": "Some of these results are doubtful; see the notes after them.", "values": {"drift_mobility_300K_cm2_per_V_s": 1300, "drift_mobility_by_axis_300K_cm2_per_V_s": {"a": 1300, "c": 1200}, "weighted_mobility_300K_cm2_per_V_s": 47, "diffusion_coefficient_300K_cm2_per_s": 34, "momentum_relaxation_time_300K_fs": 86, "acoustic_branches_share_of_resistance_to_nearest_5_percent": 0, "conductivity_mass_300K_in_electron_masses": 0.12, "conductivity_mass_by_axis_300K_in_electron_masses": {"a": 0.11, "c": 0.13}, "density_of_states_mass_of_all_valleys_300K_in_electron_masses": 0.11, "effective_density_of_states_300K_1e19_per_cm3": 0.091, "modelled_seebeck_coefficient_at_1e18_per_cm3_300K_microvolt_per_K": -210, "modelled_highest_power_factor_300K_microwatt_per_cm_K2": 9.3, "electronic_permittivity": 7.3, "static_permittivity": 10.1, "highest_phonon_energy_meV": 24}, "structure": {"cell": {"a": 4.436, "c": 6.346}, "sites": [["Cd", "1a", 0, 0, 0], ["Zn", "1c", 0.5, 0.5, 0.5], ["Te", "2g", 0, 0.5, 0.2705]], "relaxed_in": "r²SCAN+rVV10", "starting_structure": "an ordered model of a disordered alloy, made by putting other elements into a structure from the Materials Project or the Crystallography Open Database and relaxing it with the learned potential PET-OMat"}, "ground_state": {"method": "r²SCAN+rVV10", "program": "our DFT code", "energy_above_hull_meV_per_atom": 12, "magnetic_order": "none"}, "notes_on_the_results": {"notes": ["The electrons lie in one valley at Γ.", "The permittivities are PBEsol's, with its gap widened by 1.00 eV, as much as HSE06 widens it between PBEsol's edges. 1/ε∞ − 1/ε₀, together with the polar phonons' energy, sets how strongly those of long wavelength scatter. At shorter wavelengths the scattering keeps more of PBEsol's own screening.", "The Seebeck coefficient and the power factor are from a model with these carriers alone, in which the conductivity is a power of the energy, fitted to the Boltzmann equation's solution. The power factor is the highest within the doping that the model covers, at about 2 × 10¹⁸ per cm³. The model leaves out scattering by dopants, screening by their carriers, and phonon drag. In our tests on 19 samples of seven crystals, within the doping that it covers, the model gave 0.3 to 1.4 times the measured Seebeck coefficients, and typically 0.8 times. It gave 1.2 to 6 times four measured power factors.", "With PBEsol's own bands (conductivity mass 0.069 mₑ) and electronic permittivity (9.0), the mobility would be about 3 times as high. With a third as many wavevectors for the carriers, the mobility is 16% higher, so a finer mesh would probably lower it further. That is for the mean. The coarser mesh gives 1,500 in the basal plane and 1,400 along c.", "PBEsol's direct gap at the edge is only 0.52 eV, so it mixes the valence and conduction states too much, which tends to make the mobility too high.", "The remaining notes are on the crystal's structure and ground state.", "Another structure of this formula, one from the Materials Project in space group I-42d, lies 8 meV per atom below the crystal."]}, "run_times": {"this_property": ["ABINIT, PBEsol search for band valleys with its ground state (4 atoms, bands with spin–orbit coupling): 19 min on 32 vCPUs (AMD EPYC).", "ABINIT, PBEsol DFPT electron–phonon coupling with its ground state and iterative Boltzmann mobilities (4 atoms, 48-point q-mesh, k-meshes up to 112×112×72 near the band edge, bands with spin–orbit coupling): 79 min on 60 vCPUs (Intel Xeon)."]}}